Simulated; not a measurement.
{"material": "amorphous SiO₂/largely crystalline HfO₂ with an oxide layer of 50% B and 50% P", "family": "dipole layers between amorphous silica and largely crystalline hafnia", "design": {"dopant": "P", "codopant": "B", "share": 50}, "added_cations_1e14_per_cm2": {"B": 3.63, "P": 3.63}, "method": "Learned potentials made this structure. NEP89 quenched the two films, and PET-MAD relaxed them, and then, with every mass set to 25 u, melted the middle of the stack at 5000 K, held it at 3200 K for 4.5 ps, cooled it to 1400 K in 9 ps and then to 100 K, and relaxed it. r²SCAN at 500 eV (PAW, Γ point, dipole correction) then relaxed it for up to 12 steps, towards 0.12 eV/Å. Atoms tagged 0 stayed where the potentials put them, and those tagged 2 moved as one body. The undoped stacks' and crystalline oxides' values were calculated beforehand in the DFT code, with the same PAW files. A threshold shift is the vacuum step of a blank, which is the same stack with a layer of HfO₂, less this stack's. In trials with P alone, no chain of bonds joined the silica to the hafnia in 3 of 16 cells. The shift of such a cell is that of two separate faces with the oxide between them, and not of a bonded gate stack.", "check_against_measurements": "This method missed its check: for six elements, differences between mean shifts were 0.32 V off, where 0.25 was allowed and predicting no change gives 0.44. That supports a large change's direction, and not its size. The other quantities are unchecked. No measured shift was compared for B. No measured shift was compared for P.", "limits": "There is no silicon channel, gate metal or fixed charge, and the layer was put at the interface by hand. The potentials have no explicit long-range electrostatics. PET-MAD's energies favour large dipoles more than r²SCAN's do, so it probably exaggerates differences between layers. The slab's free faces can set its gap. The melt's height is fixed by an assumed volume for each oxide, which the added thickness mostly repeats.", "note": "This is one small glass. Its step scatters from glass to glass by 0.6 to 1.2 V, depending on the layer, so only the mean of many is a prediction. A state's shares are as the DFT code divides it among the atoms, and another division would give other shares.", "zero_of_the_shifts": "The blank only adds HfO₂ to HfO₂, which should shift nothing, yet its vacuum step lies 0.26 ± 0.05 V from that of the stack with no layer, for an unknown cause. So the zero of these shifts is unsure by about that much, and those from the blank were mostly more negative than the measured ones.", "threshold_shift_of_all_cells_V": {"mean": -0.343, "standard_error": 0.113, "cells": 126, "mean_from_the_stack_with_no_layer": -0.078}, "r2SCAN": {"vacuum_step_hafnia_less_silica_eV": -1.865, "slab_gap_eV": 3.996, "highest_filled_state_shares": {"Si": 0.0, "O": 0.93, "Hf": 0.04, "P": 0.01, "B": 0.02}, "lowest_empty_state_shares": {"Si": 0.0, "O": 0.39, "Hf": 0.61, "P": 0.0, "B": 0.0}, "threshold_shift_V": 0.07, "largest_force_left_eV_per_angstrom": 0.329, "dopants": {"B": {"effective_coordination_number": 2.95, "oxygen_bond_angstrom": 1.373, "share_of_its_oxygens_on_Si": 0.36, "share_of_its_oxygens_on_Hf": 0.55}, "P": {"effective_coordination_number": 3.93, "oxygen_bond_angstrom": 1.54, "share_of_its_oxygens_on_Si": 0.12, "share_of_its_oxygens_on_Hf": 0.81}}, "Si_O_Si_bridges": 45, "oxygens_on_one_Si": 6, "O_O_bonds": 0}, "structure_from_the_learned_potentials": {"cell_angstrom": [10.5, 10.5, 30.0], "elements": "Si O O Si O O Si O O O O O O O O O O O Si Si O Si O O O O Si Si O O Si O O Si Si O Si O Si Si O O O O Si Si O O O O O O O Si Si O O O Si Si Si O O Si O O O Si O O O Si O O O O Hf O O O O Hf O O O O Hf O O O O O O Hf O Hf O O Hf O O O O Hf Hf Hf Hf Hf O Hf Hf Hf Hf O Hf Hf Hf O Hf O O O O Hf O Hf O O O O O O O O O O Hf O O Hf O Hf O O O P O O O O O O O O B P O O O B O P P O B O B O", "tags": "001001101000110110010000100110111011001001111000011011011100100101110101111211211112112222121222212212221121211121221122111221112212122211222112111111111111111111111111", "positions_angstrom": [[9.808, 4.388, 6.295], [6.827, 3.411, 8.089], [9.852, 6.474, 12.258], [0.954, 9.727, 6.742], [6.502, 7.398, 5.746], [3.084, 4.771, 11.049], [2.982, 4.498, 9.436], [2.878, 5.903, 8.651], [8.392, 7.448, 10.125], [0.759, 0.532, 5.757], [5.803, 4.938, 6.298], [9.678, 7.114, 7.75], [5.629, 4.654, 13.252], [4.434, 0.993, 11.811], [9.866, 4.404, 7.91], [4.571, 7.357, 10.432], [9.619, 1.148, 12.206], [4.779, 7.23, 7.584], [6.358, 0.833, 6.73], [8.719, 0.035, 11.41], [8.28, 4.0, 5.901], [10.03, 7.358, 6.187], [0.396, 3.266, 5.802], [7.738, 0.859, 7.629], [6.067, 4.334, 10.594], [0.888, 8.255, 6.061], [6.811, 3.658, 6.492], [8.75, 7.568, 11.715], [2.809, 9.586, 11.516], [4.859, 0.7, 7.447], [0.046, 3.891, 9.27], [2.392, 6.997, 11.752], [6.528, 2.457, 12.425], [3.263, 0.778, 7.881], [5.806, 3.322, 9.346], [3.668, 3.138, 14.555], [3.914, 7.117, 8.927], [10.159, 9.804, 7.764], [5.993, 1.283, 11.46], [6.037, 6.415, 6.942], [4.265, 3.652, 8.908], [0.133, 3.675, 12.426], [6.006, 1.817, 9.923], [1.64, 3.714, 9.091], [4.257, 4.608, 14.111], [0.844, 1.93, 6.607], [7.196, 6.24, 8.1], [6.655, 10.052, 5.749], [10.175, 5.834, 5.62], [1.732, 1.552, 11.658], [10.146, 5.084, 10.276], [2.39, 1.992, 7.17], [2.764, 8.273, 9.268], [2.999, 0.659, 11.103], [7.415, 8.677, 6.144], [9.252, 9.092, 11.912], [10.175, 2.57, 10.156], [3.144, 0.881, 9.503], [9.21, 0.554, 8.276], [8.287, 7.394, 8.519], [0.222, 2.216, 11.649], [6.299, 2.237, 5.886], [8.869, 8.301, 5.499], [3.099, 8.148, 10.858], [10.222, 1.77, 7.807], [8.159, 4.466, 12.005], [7.095, 0.102, 11.647], [6.62, 4.035, 12.096], [7.6, 8.695, 7.786], [8.972, 0.236, 9.828], [2.43, 9.941, 7.41], [9.705, 4.905, 11.825], [6.298, 2.592, 20.181], [8.064, 5.595, 14.32], [4.546, 0.102, 18.846], [6.284, 9.023, 24.489], [6.975, 3.677, 18.632], [5.548, 6.887, 16.976], [2.785, 9.026, 24.491], [2.848, 5.594, 20.575], [8.631, 2.738, 19.179], [7.599, 6.864, 16.756], [7.387, 4.778, 16.43], [4.53, 6.62, 22.487], [6.549, 2.048, 17.444], [7.563, 7.793, 15.032], [4.528, 2.623, 24.063], [9.782, 6.584, 24.448], [1.032, 9.345, 22.678], [2.782, 3.771, 24.501], [9.636, 7.998, 20.348], [6.28, 1.33, 24.434], [3.224, 5.964, 17.665], [2.782, 10.46, 22.958], [1.024, 1.375, 22.478], [6.284, 10.461, 22.961], [4.528, 1.37, 22.478], [7.558, 7.816, 18.499], [9.783, 10.465, 22.964], [9.784, 9.028, 24.496], [10.137, 3.879, 17.242], [4.533, 9.343, 22.672], [8.032, 1.374, 22.482], [4.534, 7.877, 24.068], [1.071, 1.339, 20.28], [8.03, 1.346, 20.374], [1.03, 2.623, 24.068], [4.591, 1.403, 20.361], [6.277, 3.771, 24.491], [0.738, 6.888, 20.421], [8.112, 6.767, 20.349], [9.953, 2.285, 15.948], [8.035, 7.877, 24.068], [1.5, 0.502, 18.602], [6.28, 5.211, 22.967], [2.781, 5.212, 22.974], [4.737, 6.623, 20.391], [1.868, 8.266, 19.67], [1.033, 7.879, 24.073], [9.78, 1.332, 24.439], [4.494, 5.279, 15.56], [2.811, 0.381, 20.894], [9.701, 5.504, 20.962], [9.782, 5.214, 22.974], [8.035, 6.623, 22.486], [2.469, 4.219, 18.888], [9.809, 0.488, 20.826], [6.31, 0.08, 20.817], [8.033, 4.097, 22.681], [8.036, 9.346, 22.676], [6.314, 5.361, 20.517], [2.782, 6.584, 24.444], [6.354, 7.91, 20.735], [2.778, 1.329, 24.429], [1.031, 4.098, 22.686], [6.285, 6.581, 24.439], [6.147, 9.227, 19.142], [3.643, 2.95, 19.731], [4.528, 4.094, 22.676], [8.03, 2.625, 24.068], [9.78, 3.774, 24.5], [2.792, 9.516, 18.484], [1.021, 3.191, 19.696], [1.028, 6.626, 22.49], [8.656, 3.38, 14.919], [7.26, 0.677, 17.262], [8.529, 5.34, 18.652], [4.45, 8.082, 19.071], [0.62, 5.661, 18.664], [8.479, 0.923, 16.386], [2.854, 1.159, 15.706], [3.135, 5.432, 13.314], [5.201, 4.639, 17.984], [2.738, 3.34, 16.971], [8.024, 4.538, 15.22], [2.587, 2.68, 15.607], [6.378, 9.993, 16.949], [1.201, 2.988, 15.054], [7.763, 0.2, 18.706], [1.827, 0.192, 16.061], [9.648, 6.344, 16.752], [9.891, 5.273, 17.809], [4.587, 5.71, 17.051], [7.492, 7.268, 12.703], [7.69, 6.903, 14.021], [2.316, 9.527, 16.552], [2.872, 5.733, 12.005], [0.554, 0.587, 15.88]]}, "structure_after_r2SCAN": {"cell_angstrom": [10.5, 10.5, 30.0], "elements": "Si O O Si O O Si O O O O O O O O O O O Si Si O Si O O O O Si Si O O Si O O Si Si O Si O Si Si O O O O Si Si O O O O O O O Si Si O O O Si Si Si O O Si O O O Si O O O Si O O O O Hf O O O O Hf O O O O Hf O O O O O O Hf O Hf O O Hf O O O O Hf Hf Hf Hf Hf O Hf Hf Hf Hf O Hf Hf Hf O Hf O O O O Hf O Hf O O O O O O O O O O Hf O O Hf O Hf O O O P O O O O O O O O B P O O O B O P P O B O B O", "tags": "001001101000110110010000100110111011001001111000011011011100100101110101111211211112112222121222212212221121211121221122111221112212122211222112111111111111111111111111", "positions_angstrom": [[9.808, 4.388, 6.295], [6.827, 3.411, 8.089], [9.858, 6.583, 12.282], [0.954, 9.727, 6.742], [6.502, 7.398, 5.746], [3.11, 4.808, 11.078], [2.99, 4.511, 9.462], [2.878, 5.903, 8.651], [8.439, 7.502, 10.102], [0.759, 0.532, 5.757], [5.803, 4.938, 6.298], [9.678, 7.114, 7.75], [5.76, 4.804, 13.242], [4.46, 1.039, 11.818], [9.866, 4.404, 7.91], [4.55, 7.389, 10.436], [9.658, 1.252, 12.213], [4.779, 7.23, 7.584], [6.358, 0.833, 6.73], [8.776, 0.133, 11.42], [8.28, 4.0, 5.901], [10.03, 7.358, 6.187], [0.396, 3.266, 5.802], [7.738, 0.859, 7.629], [6.161, 4.384, 10.567], [0.888, 8.255, 6.061], [6.811, 3.658, 6.492], [8.831, 7.7, 11.657], [2.833, 9.632, 11.484], [4.859, 0.7, 7.447], [0.042, 3.972, 9.292], [2.316, 7.036, 11.654], [6.548, 2.548, 12.417], [3.263, 0.778, 7.881], [5.82, 3.348, 9.354], [3.715, 3.498, 14.597], [3.914, 7.117, 8.927], [10.159, 9.804, 7.764], [6.027, 1.339, 11.484], [6.037, 6.415, 6.942], [4.265, 3.652, 8.908], [0.207, 3.781, 12.399], [6.02, 1.854, 9.942], [1.634, 3.745, 9.137], [4.42, 4.896, 14.116], [0.844, 1.93, 6.607], [7.196, 6.24, 8.1], [6.655, 10.052, 5.749], [10.175, 5.834, 5.62], [1.756, 1.626, 11.608], [10.124, 5.18, 10.277], [2.39, 1.992, 7.17], [2.765, 8.287, 9.224], [3.029, 0.713, 11.098], [7.415, 8.677, 6.144], [9.397, 9.199, 11.845], [10.135, 2.664, 10.171], [3.174, 0.896, 9.497], [9.21, 0.554, 8.276], [8.287, 7.394, 8.519], [0.253, 2.31, 11.639], [6.299, 2.237, 5.886], [8.869, 8.301, 5.499], [3.074, 8.195, 10.817], [10.222, 1.77, 7.807], [8.206, 4.608, 12.14], [7.157, 0.184, 11.675], [6.685, 4.121, 12.094], [7.6, 8.695, 7.786], [8.995, 0.31, 9.834], [2.43, 9.941, 7.41], [9.744, 5.008, 11.848], [6.834, 3.505, 20.131], [7.85, 6.371, 14.571], [4.967, 0.951, 18.817], [6.791, 9.933, 24.336], [7.328, 4.656, 18.539], [5.724, 7.59, 16.559], [3.293, 9.936, 24.338], [3.316, 6.438, 20.387], [8.961, 3.419, 18.512], [7.781, 7.739, 16.462], [7.641, 5.506, 16.633], [5.037, 7.53, 22.334], [6.537, 2.89, 17.494], [7.76, 8.673, 14.716], [5.036, 3.532, 23.91], [10.289, 7.494, 24.295], [1.539, 10.255, 22.525], [3.289, 4.681, 24.347], [10.052, 8.914, 20.066], [6.787, 2.24, 24.281], [3.377, 6.714, 17.272], [3.29, 11.37, 22.804], [1.532, 2.285, 22.325], [6.791, 11.371, 22.808], [5.035, 2.28, 22.324], [7.788, 8.575, 18.274], [10.29, 11.374, 22.811], [10.291, 9.938, 24.342], [10.641, 4.964, 17.138], [5.04, 10.253, 22.519], [8.54, 2.284, 22.328], [5.041, 8.786, 23.914], [1.671, 2.466, 20.211], [8.516, 2.193, 20.086], [1.537, 3.532, 23.915], [5.076, 2.332, 20.235], [6.784, 4.681, 24.338], [1.159, 7.828, 20.292], [8.549, 7.666, 20.191], [10.025, 3.118, 16.39], [8.542, 8.787, 23.915], [1.996, 1.524, 18.606], [6.788, 6.121, 22.814], [3.288, 6.122, 22.82], [5.18, 7.439, 20.191], [2.488, 9.194, 19.991], [1.54, 8.789, 23.92], [10.287, 2.242, 24.285], [4.839, 5.59, 15.527], [3.342, 1.216, 20.765], [10.184, 6.446, 20.84], [10.289, 6.124, 22.821], [8.543, 7.533, 22.333], [2.798, 5.113, 18.728], [10.33, 1.566, 20.614], [6.837, 0.967, 20.67], [8.54, 5.007, 22.528], [8.543, 10.255, 22.522], [6.809, 6.207, 20.304], [3.29, 7.494, 24.291], [6.766, 8.763, 20.596], [3.285, 2.239, 24.276], [1.538, 5.008, 22.533], [6.792, 7.491, 24.285], [6.522, 10.07, 19.01], [3.764, 3.697, 19.754], [5.035, 5.004, 22.522], [8.538, 3.535, 23.915], [10.287, 4.684, 24.347], [3.178, 10.418, 18.667], [1.269, 4.259, 19.53], [1.535, 7.535, 22.337], [8.965, 4.273, 15.038], [7.286, 1.585, 17.105], [8.998, 6.162, 18.676], [4.865, 8.853, 18.846], [1.01, 6.791, 18.489], [8.362, 1.911, 16.096], [2.789, 1.672, 15.909], [3.331, 5.717, 13.282], [5.35, 5.626, 18.095], [2.975, 3.963, 16.978], [8.174, 5.272, 15.364], [2.639, 3.191, 15.704], [6.482, 10.836, 16.819], [1.242, 3.528, 15.212], [8.021, 1.048, 18.459], [1.737, 0.855, 16.505], [9.812, 7.307, 16.664], [10.257, 6.296, 17.719], [4.791, 6.428, 16.843], [7.481, 7.586, 12.563], [7.689, 7.587, 13.905], [2.21, 10.153, 16.933], [2.922, 5.838, 11.978], [0.48, 1.362, 16.459]]}, "run_times": ["melt and quench of 2 cells with the learned potential PET-MAD, 64 runs (168 atoms): 2,124 to 6,098 s each on 4 vCPUs (AMD EPYC, Intel Xeon).", "r²SCAN relaxation, 128 runs (168 atoms): 118 to 1,279 s each on 16 vCPUs (AMD EPYC, Intel Xeon).", "HSE06 single point, 4 runs (168 atoms): 417 to 1,063 s each on 16 vCPUs (AMD EPYC, Intel Xeon)."]}